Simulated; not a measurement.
{"formula": "Ca2MgRh4Ga3", "space_group": "P-4m2", "property": "orbital make-up of the electronic states", "method": {"name": "r²SCAN, with Löwdin's projections of the states", "program": "our DFT code", "known_error": "In our tests on 61 crystals, our DFT code and VASP agreed within 0.05 eV on a centre and 1 point on a share nine times in ten, but another choice of orbitals often changes a share by 10 to 60% of itself, and typically moves a centre by 0.1 eV, or by 0.3 for an early metal's d and 0.7 for a metal's p."}, "notes": ["Our DFT code projects the states on free atoms' orbitals, made orthogonal by Löwdin's method, and our own script averages over energy, so counts and shares are approximate.", "A shell's centre is the mean energy of the middle 80% of its filled states, over all its element's atoms, and its marks are the means around their 10% and 90% points. Its count includes its share of the bonds, so a formally empty shell has one too.", "Energies are from the Fermi level, and states are counted down to −12 eV, or −17 for Ga 4s and Ga 4p. A shell may have gaps between its marks, so its centre is a mean and needn't be a level. Weight in a distant band can pull a mark far out, and the centre too.", "Densities of states are of both spins, and are converged to about 5%, except beside narrow peaks and in dips. Those at the Fermi level are averaged over about 0.1 eV, so beside a steep edge they take in its tail.", "The rest of the states lies in shells that aren't named, such as most elements' outer s, or in no orbital, as between the atoms. Most metals' empty p shells aren't projected on, so their neighbours' counts and shares take in part of that weight.", "The empty d shell of Ca is projected on for the shares, and not for the counts.", "The d shell of Ca is wide enough to take in part of the neighbours' states, so its weight at the Fermi level can be too high."], "values": {"filled_shells": {"Rh 4d": {"electrons_per_atom": 8.6, "centre_eV": -2.1, "lower_mark_eV": -3.6, "upper_mark_eV": -1.0}, "Ga 4s": {"electrons_per_atom": 1.3, "centre_eV": -6.69, "lower_mark_eV": -7.8, "upper_mark_eV": -2.9}, "Ga 4p": {"electrons_per_atom": 2.3, "centre_eV": -2.81, "lower_mark_eV": -4.3, "upper_mark_eV": -0.6}}, "states_at_the_fermi_level_per_eV_per_atom": 0.3, "mean_states_per_eV_per_atom_in_ranges_from_the_fermi_level": {"−1.5 to 0 eV": 0.88, "−0.3 to 0 eV": 0.41, "0 to 0.3 eV": 0.28, "0 to 1.5 eV": 0.38}, "shares_at_the_fermi_level_percent": {"Rh 4d": 41, "Ga 4p": 31, "Ca 3d": 10, "Ga 4s": 6, "the rest": 13}, "states_at_the_fermi_level_per_eV_per_atom_of_its_element": {"Ca 3d": 0.15, "Rh 4d": 0.31, "Ga 4s": 0.056, "Ga 4p": 0.31}}, "structure": {"cell": {"a": 4.26, "c": 10.098}, "sites": [["Ca", "2g", 0, 0.5, 0.265], ["Mg", "1a", 0, 0, 0], ["Rh", "1c", 0.5, 0.5, 0.5], ["Rh", "1d", 0, 0, 0.5], ["Rh", "2g", 0, 0.5, 0.8648], ["Ga", "1b", 0.5, 0.5, 0], ["Ga", "2g", 0, 0.5, 0.6218]], "relaxed_in": "r²SCAN", "starting_structure": "a calculated one from the Alexandria database"}, "ground_state": {"method": "r²SCAN", "program": "our DFT code", "energy_above_hull_meV_per_atom": 60, "magnetic_order": "none"}, "notes_on_the_results": {"notes": ["Within 1.5 eV of the Fermi level the density of states, per eV and atom and averaged over about 0.1 eV, is highest (2.56) at −1.45 eV. It stays above half of that from −2.18 to −1.23 eV, which reaches beyond those 1.5 eV. Within 1.5 eV of the Fermi level it is lowest (0.28) at +0.15 eV."]}, "run_times": {"this_property": ["Our DFT code, r²SCAN single point with density of states, 2 runs (10 atoms, 256 k-points, 1,792-point k-mesh for the density of states): 31 to 37 s each on 16 vCPUs (AMD EPYC).", "Of these, the runs added for the analysis of the shells (methods run: r²SCAN) used 9.9 vCPU-minutes.", "Of these, the runs added for the analysis of the Fermi level (methods run: r²SCAN) used 8.3 vCPU-minutes.", "A calculation may also rest on runs that weren't added for it."]}}